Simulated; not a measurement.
{"formula": "MgNi(TeO3)2", "space_group": "C2/c", "property": "relaxed structure and formation energy", "method": {"name": "r²SCAN+U (U = 2.4 eV on Ni)", "program": "our DFT code", "known_error": "On oxides and halides with a U in our tests, it missed measured formation enthalpies by 0.03 eV per atom and volumes by 1% on average. Its competing phases and elements may have used any of our builds. Put on one zero, their energies agreed within 0.13 meV per atom in nine of ten, but about one magnetic run in fifty ended in another state."}, "notes": ["A learned potential took the relaxation's first steps, and DFT finished it. No distortion of lower symmetry was looked for, except any that an order of spins or orbitals brings, so the crystal may be unstable against one.", "The values with spin–orbit coupling rest on a further run, with no atom moved and the spins started along c. All the others leave it out. In our tests on six compounds, our DFT code and VASP differed by 0.01 eV per atom on average in the coupling's effect on the formation energy.", "The hull is built from a list of measured and predicted phases of these elements, in the same method. Most of those were relaxed by a learned potential and then loosely by DFT, which in a few left the potential's cell as it was.", "The energies of the metals with a U, and of O₂, F₂ and Cl₂, each have a shift that is fitted to measured formation enthalpies.", "A label such as O1 counts that element's sites, in the structure's order.", "The formation energy is relative to hcp Mg, Ni's fitted energy, trigonal Te and O₂'s fitted energy.", "Our list of phases has no other structure of this formula, so none was compared.", "Its gap is called direct or indirect in the zone of the magnetic cell, which is twice as large as the crystal's primitive cell and folds its bands.", "In our tests on oxides of divalent Mn or Ni, the gap in r²SCAN with a U was mostly too narrow, by up to 1.8 eV.", "r²SCAN+U can choose the wrong magnetic order, or give one to a crystal that really has none."], "values": {"formation_energy_eV_per_atom": -1.483, "energy_above_hull_meV_per_atom": 138, "band_gap_eV": 2.91, "gap_is_direct": false, "least_direct_gap_eV": 3.0, "density_g_per_cm3": 5.8, "volume_Å3_per_atom": 12.42, "magnetic_order": "antiferromagnetic", "kind_of_order_is_decided_in_this_method": true, "net_moment_μB_per_formula_unit": 0.0, "formation_energy_with_spin_orbit_eV_per_atom": -1.472, "band_gap_with_spin_orbit_eV": 2.89, "dimensions_of_bonding": 3, "is_polar": false, "nearest_neighbours_Å": {"Te–O": 1.87, "Mg–O": 2.02, "Ni–O": 2.08}, "neighbours": {"Mg": "6 O (2 at 2.02 and 4 at 2.08 Å) [MgO₆ octahedron, angles 81 to 102°]", "Ni": "6 O (4 at 2.08 and 2 at 2.16 Å) [NiO₆ octahedron, angles 78 to 99°]", "Te": "4 O (3 at 1.87 to 1.98 and 1 at 2.41 Å) [distorted TeO₃ trigonal pyramid]", "O1": "1 Te at 1.87 Å and 1 Mg at 2.02 Å", "O2": "1 Te at 1.97 Å, 1 Mg at 2.08 Å and 2 Ni at 2.08 and 2.16 Å", "O3": "2 Te at 1.98 and 2.41 Å, 1 Mg at 2.08 Å and 1 Ni at 2.08 Å"}, "shortest_distances_of_other_pairs_Å": {"Ni–Ni": 2.98, "Mg–Ni": 2.98}, "lowest_mixture_of_other_formulas": [{"formula": "Mg2Te3O8", "space_group": "C2/c", "share_of_atoms": 0.65, "formation_energy_eV_per_atom": -1.833, "structure_is_from": "the Materials Project"}, {"formula": "Ni2Te3O8", "space_group": "C2/c", "share_of_atoms": 0.217, "formation_energy_eV_per_atom": -1.225, "structure_is_from": "the Materials Project"}, {"formula": "NiO", "space_group": "Fm-3m", "share_of_atoms": 0.133, "formation_energy_eV_per_atom": -1.234, "structure_is_from": "the Materials Project"}], "energy_above_that_mixture_meV_per_atom": 138}, "structure": {"cell": {"a": 9.406, "b": 10.606, "c": 4.995, "beta": 94.17}, "sites": [["Mg", "4e", 0, 0.2295, 0.25], ["Ni", "4e", 0, 0.9235, 0.25], ["Te", "8f", 0.1908, 0.3763, 0.709], ["O", "8f", 0.1066, 0.3539, 0.0324], ["O", "8f", 0.1208, 0.0817, 0.1152], ["O", "8f", 0.1392, 0.2035, 0.5883]], "relaxed_in": "r²SCAN+U (U = 2.4 eV on Ni)", "before_relaxation": {"source": "a calculated one from the Alexandria database", "space_group": "C2/c", "cell": {"a": 9.43, "b": 10.663, "c": 5.099, "beta": 95.22}, "sites": [["Mg", "4e", 0, 0.2306, 0.25], ["Ni", "4e", 0, 0.9231, 0.25], ["Te", "8f", 0.1854, 0.3783, 0.7072], ["O", "8f", 0.0964, 0.363, 0.0251], ["O", "8f", 0.1213, 0.0843, 0.1152], ["O", "8f", 0.1399, 0.2034, 0.5958]]}}, "notes_on_the_results": {"notes": ["Through its 6 O, Mg shares edges with 3 Ni and 2 Te, and corners with 4 Te. Through its 6 O, Ni shares edges with 3 Mg and 2 Ni, and corners with 8 Te. Through its 4 O, Te shares edges with 1 Mg and 1 Te, and corners with 2 Mg and 4 Ni.", "Occupations of the d shells' natural orbitals, out of 1 for each spin, with U = 2.4 eV on Ni: Ni, majority 1.00 × 3, 0.99 × 2 and minority 1.00 × 2, 0.99, 0.14, 0.13."]}, "run_times": {"relaxation_and_ground_state": ["The learned potential PET-OMat, first guess at the structure, which DFT may not use (20 atoms): 9 s on 4 vCPUs (Intel Xeon).", "Our DFT code, r²SCAN+U single point, 6 runs (20 atoms): from 15 s (45 k-points, light settings) to 31 s (45 k-points, spin-polarised, light settings) on 4 vCPUs (AMD EPYC), summing to 2.1 min.", "Our DFT code, r²SCAN+U single point, 12 runs (spin-polarised): from 10 s (20 atoms, 64 k-points, light settings) to 68 s (40 atoms, 90 k-points) on 16 vCPUs (AMD EPYC), summing to 3.8 min.", "Our DFT code, r²SCAN+U relaxation (20 atoms, 45 k-points, spin-polarised, 10 steps): 24 s on 16 vCPUs (AMD EPYC).", "Our DFT code, r²SCAN+U single point with band energies, 4 runs (40 atoms, spin-polarised): from 23 s (12 k-points, bands at 15 k-points) to 2.0 min (90 k-points, bands at 107 k-points) on 16 vCPUs (AMD EPYC), summing to 4.4 min.", "Our DFT code, r²SCAN+U+SOC single point with band energies (40 atoms, 12 k-points, bands at 15 k-points): 75 s on 16 vCPUs (AMD EPYC).", "Together these used 2.8 vCPU-hours."]}}